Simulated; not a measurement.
{"formula": "MoTe2", "space_group": "P6_3/mmc", "property": "a dopant's or impurity's charge states, levels and formation energy", "of": {"defect": "N on Te's site"}, "series": ["Guests on Te's site in MoTe2 (P6_3/mmc)", "N on Te's site in different crystals"], "results": {"r²SCAN+rVV10": {"method": {"name": "r²SCAN+rVV10 supercell at one k-point, searched from several starting structures in PBEsol, corrected for its size, and set against HSE06's band edges, with the energies of the states that are stable or nearly so from a larger supercell of 114 atoms at four k-points", "program": "VASP 6.6.1 for the supercells and the alignment of the band edges, and our DFT code for the host's permittivities, gap in HSE06 and competing phases, with our own scripts for the search, the relaxations and the size correction", "known_error": "As it's run here, 23 levels of single acceptors were 0.20 eV from measured ones on average, or 48% of their mean depth, and mostly too deep. It gave no value for 1 more, which may be the harder ones. The tests of the method as it's run here weren't blind: the calculation, and our rules for which values count, were refined after results on those cases had been seen, though nothing was fitted to them. With earlier builds and no larger supercell, a blind test missed our pass mark on 15 acceptors, whose depths were 0.20 eV from measured ones on average (75% of the mean depth), and mostly too large. Formation energies were checked only for 8 interstitial 3d metals in Si, and were 0.43 eV (16%) from measured ones on average, and mostly too low.", "formation_energies": "They are VASP's, all raised by 0.15 eV, which is our DFT code's difference from it on single points at a charge of −1, each with its own elements. That is because VASP's PAW files here are lighter."}, "values": {"host_band_gap_in_HSE06_eV": 1.19, "stable_charges": [0, -1], "transition_levels": [{"charges": "0/-1", "above_valence_band_eV": 0.33, "below_conduction_band_eV": 0.86}], "formation_energy_with_fermi_level_at_valence_band_top_eV": {"0": 1.88, "-1": 2.21}, "formation_energy_with_fermi_level_in_mid_gap_eV": 1.62, "growth_for_these_energies": {"favours_the_defect": "most", "chemical_potentials_from_elements_at_0_K_eV": {"N": -1.03, "Te": -0.35}, "in_equilibrium_with": ["N₂ gas at 1000 K and 1 bar", "solid Mo₅N₆ (structure by analogy)"]}, "unpaired_electrons": {"0": 1, "-1": 0}}, "bader_charges": {"method": "Bader's partition of r²SCAN+rVV10's density in our DFT code, on VASP's structures and spins, in units of e. They are usually much smaller than formal charges.", "by_the_cell's_charge": {"0": {"guest": -1.21, "atom_that_it_replaces": -0.34, "nearest_neighbours": [{"element": "Mo", "count": 3, "mean_charge": 0.98, "in_the_perfect_crystal": 0.68}]}, "−1": {"guest": -1.23, "atom_that_it_replaces": -0.34, "nearest_neighbours": [{"element": "Mo", "count": 3, "mean_charge": 0.97, "in_the_perfect_crystal": 0.68}]}}}, "second_code": {"method": "Our DFT code repeated the stable states in r²SCAN+rVV10 as single points on VASP's structures and spins, with its own PAW files and its own energies of the elements. It then searched each for a lower electronic state, with the spin free and the atoms held. The structures, the band edges, any change in a larger supercell and any hydrogen-like estimate are taken from the first calculation, so those aren't checked.", "levels_above_valence_band": {"(0/−1)": {"VASP_eV": 0.33, "dft_eV": 0.34, "difference_as_percent_of_the_gap": 0.8}}, "formation_energy_from_the_elements_in_mid_gap": {"dft_eV": 0.94, "difference_as_percent": 19.4}, "search_by_charge": {"0": "It found no state more than 0.05 eV lower.", "−1": "It found no state more than 0.05 eV lower."}}}, "HSE06": {"method": {"name": "HSE06 supercell at one k-point, with the atoms relaxed from where r²SCAN+rVV10 left them after a search in PBEsol, and corrected for its size, with r²SCAN+rVV10's changes of energy in a larger supercell of 114 atoms at four k-points", "program": "Our DFT code, after the semilocal runs in VASP 6.6.1, with our own scripts for the search, the relaxations and the size correction", "known_error": "As it's run here, 22 levels of single acceptors were 0.12 eV from measured ones on average, or 29% of their mean depth. It gave no value for 2 more, which may be the harder ones. The tests of the method as it's run here weren't blind: the calculation, and our rules for which values count, were refined after results on those cases had been seen, though nothing was fitted to them."}, "values": {"host_band_gap_eV": 1.21, "stable_charges": [0, -1], "transition_levels": [{"charges": "0/-1", "above_valence_band_eV": 0.5, "below_conduction_band_eV": 0.71, "doubt": "One of its states may have a widely spread carrier, so it is less sure"}]}}, "DD-RSH-CAM": {"method": {"name": "DD-RSH-CAM supercell at one k-point, with the atoms relaxed from where r²SCAN+rVV10 left them after a search in PBEsol, and corrected for its size, with r²SCAN+rVV10's changes of energy in a larger supercell of 114 atoms at four k-points", "program": "Our DFT code, after the semilocal runs in VASP 6.6.1, with our own scripts for the search, the relaxations and the size correction", "known_error": "As it's run here, 20 levels of single acceptors were 0.53 eV from measured ones on average, or 122% of their mean depth, and mostly too deep. We count that as a miss. It gave no value for 4 more, which may be the harder ones. The tests of the method as it's run here weren't blind: the calculation, and our rules for which values count, were refined after results on those cases had been seen, though nothing was fitted to them."}, "values": {"host_band_gap_eV": 1.14, "stable_charges": [0, -1], "transition_levels": [{"charges": "0/-1", "above_valence_band_eV": 0.52, "below_conduction_band_eV": 0.62, "doubt": "One of its states may have a widely spread carrier, so it is less sure"}]}}}, "formation_energy_from_the_elements_in_mid_gap": {"about": "The guest comes from its element at 0 K, and any atom that it replaces returns to its own, so no compound limits their chemical potentials. The Fermi level is in the middle of HSE06's gap, and each method has its own lowest charge there. The elements have r²SCAN's structures and magnetic orders in each method, but for weak moments and moves worth under 0.05 eV, and any change that r²SCAN found in a larger supercell is added in each. Unless it's noted otherwise, the r²SCAN and rev-vdW-DF2 values are VASP's, shifted by our DFT code's difference from it on single points in r²SCAN. The HSE06 value comes from the same code and supercells as its levels, with no dispersion forces. The rev-vdW-DF2 value comes from single points in VASP on r²SCAN's structures and spins, at each charge within 0.5 eV of the lowest in r²SCAN. HSE06's and rev-vdW-DF2's formation energies haven't been checked against measurements.", "r²SCAN+rVV10": {"program": "VASP, shifted towards our DFT code", "charge": -1, "energy_eV": 0.94}, "HSE06": {"program": "our DFT code", "charge": -1, "energy_eV": 1.2, "by_charge_with_fermi_level_at_valence_band_top_eV": {"0": 1.3, "−1": 1.8}}, "rev-vdW-DF2": {"program": "VASP, shifted towards our DFT code", "charge": -1, "energy_eV": 0.86}, "agreement": {"on_the_sign": "they agree", "spread_eV": 0.34, "spread_as_percent_of_the_mean_size": 34}}, "explaining_quantities": {"about": "These are for the first supercell, and the charges that came out stable, except those whose energy is only an estimate. Each functional relaxes from the last one's structure, and stops once it's predicted to gain under 8 meV more (16 in r²SCAN, after its first step), so distances may be a few hundredths of an Å off its own minimum, or still the last one's. One k-point can split bonds that should be equal, by as much as 6% for a soft centre in a narrow gap, and so a splitting of that size doesn't show a real distortion. A guest's move off its site may be false too. Orbitals are Kohn–Sham ones at the supercell's one k-point, which misses the band edges, and count from that functional's own valence-band top with no correction for the cell's charge, so they aren't transition levels. The nearest atoms needn't all be bonded.", "host_band_edges_on_r²SCAN+rVV10's_structure_with_the_mean_potentials_aligned": {"r²SCAN+rVV10": {"valence_band_top_eV": 0.0, "conduction_band_bottom_eV": 0.86}, "HSE06": {"valence_band_top_eV": -0.25, "conduction_band_bottom_eV": 0.94}}, "host_static_permittivity_in_r²SCAN_principal_values": [8.9, 20.4, 20.4], "r²SCAN+rVV10": {"moments_and_shares": "within VASP's atomic spheres", "nearest_atoms_of_the_replaced_atom_Å": {"Mo": [2.72, 2.72, 2.72]}, "by_charge": {"0": {"no_atom_moved_in_this_functional": true, "nearest_atoms_Å": {"Mo": [1.98, 1.99, 2.0]}, "guest_off_its_site_Å": 0.96, "largest_move_of_a_host_atom_Å": 0.29, "the_cell's_moment_μB": 1, "moment_on_the_guest_μB": 0.1, "highest_filled_orbital": {"eV": 0.12, "percent_on_the_guest": 6}, "lowest_empty_orbital": {"eV": 0.42, "percent_on_the_guest": 8}}, "-1": {"no_atom_moved_in_this_functional": true, "nearest_atoms_Å": {"Mo": [1.98, 1.99, 2.01]}, "guest_off_its_site_Å": 0.94, "largest_move_of_a_host_atom_Å": 0.3, "the_cell's_moment_μB": 0, "highest_filled_orbital": {"eV": 0.42, "percent_on_the_guest": 7}, "lowest_empty_orbital": {"eV": 1.14, "percent_on_the_guest": 0}}}}, "HSE06": {"moments_and_shares": "Hirshfeld's and Voronoi's, in our DFT code", "nearest_atoms_of_the_replaced_atom_Å": {"Mo": [2.7, 2.71, 2.71]}, "by_charge": {"0": {"nearest_atoms_Å": {"Mo": [1.97, 1.98, 1.98]}, "guest_off_its_site_Å": 0.95, "largest_move_of_a_host_atom_Å": 0.29, "the_cell's_moment_μB": 1, "moment_on_the_guest_μB": 0.14, "highest_filled_orbital": {"eV": 0.03, "percent_on_the_guest": 5}, "lowest_empty_orbital": {"eV": 0.79, "percent_on_the_guest": 9}}, "-1": {"nearest_atoms_Å": {"Mo": [1.97, 1.98, 2.0]}, "guest_off_its_site_Å": 0.92, "largest_move_of_a_host_atom_Å": 0.3, "the_cell's_moment_μB": 0, "highest_filled_orbital": {"eV": 0.41, "percent_on_the_guest": 8}, "lowest_empty_orbital": {"eV": 1.51, "percent_on_the_guest": 0}}}}, "DD-RSH-CAM": {"moments_and_shares": "Hirshfeld's and Voronoi's, in our DFT code", "nearest_atoms_of_the_replaced_atom_Å": {"Mo": [2.7, 2.71, 2.71]}, "by_charge": {"0": {"nearest_atoms_Å": {"Mo": [1.97, 1.98, 1.98]}, "guest_off_its_site_Å": 0.96, "largest_move_of_a_host_atom_Å": 0.29, "the_cell's_moment_μB": 1, "moment_on_the_guest_μB": 0.16, "highest_filled_orbital": {"eV": 0.04, "percent_on_the_guest": 4}, "lowest_empty_orbital": {"eV": 0.8, "percent_on_the_guest": 9}}, "-1": {"nearest_atoms_Å": {"Mo": [1.97, 1.98, 2.0]}, "guest_off_its_site_Å": 0.93, "largest_move_of_a_host_atom_Å": 0.3, "the_cell's_moment_μB": 0, "highest_filled_orbital": {"eV": 0.41, "percent_on_the_guest": 7}, "lowest_empty_orbital": {"eV": 1.45, "percent_on_the_guest": 0}}}}}, "structure": {"host": {"relaxed_in": "r²SCAN+rVV10", "relaxed_by": "our DFT code", "cell": {"a": 3.542, "c": 14.181}, "sites": [["Mo", "2c", "1/3", "2/3", 0.25], ["Te", "4f", "1/3", "2/3", 0.6235]], "starting_structure": "a measured one from the Crystallography Open Database"}, "defect_in_r²SCAN+rVV10": {"supercell_vectors_Å": [[10.627, 0.0, 0.0], [5.313, 9.203, 0.0], [0.0, 0.0, 14.181]], "the_16_nearest_atoms_from_the_guest_by_charge_Å": {"0": [["Mo", 0.01, 1.8, 0.83], ["Mo", 1.57, -0.89, 0.83], ["Mo", -1.57, -0.91, 0.84], ["Te", 0.0, 0.0, 2.92], ["Te", -1.73, -2.99, -0.97], ["Te", -3.45, 0.0, -0.97], ["Te", 1.75, -2.98, -0.98], ["Te", -1.71, 3.01, -0.98], ["Te", 3.47, -0.01, -0.97], ["Te", 1.72, 3.01, -0.97], ["Mo", 0.02, -4.1, 0.78], ["Mo", -3.54, 2.07, 0.78], ["Mo", 3.57, 2.07, 0.78], ["Te", -1.73, 3.06, 2.55], ["Te", 1.78, -3.04, 2.55], ["Te", -3.52, 0.0, 2.56]], "-1": [["Mo", 0.02, 1.78, 0.86], ["Mo", 1.56, -0.88, 0.86], ["Mo", -1.56, -0.9, 0.88], ["Te", 0.0, 0.0, 2.95], ["Te", -3.45, 0.0, -0.95], ["Te", -1.72, -2.98, -0.94], ["Te", -1.69, 3.01, -0.94], ["Te", 1.77, -2.97, -0.94], ["Te", 1.73, 3.02, -0.94], ["Te", 3.49, -0.01, -0.94], ["Mo", -3.52, 2.07, 0.82], ["Mo", 0.03, -4.08, 0.82], ["Mo", 3.57, 2.06, 0.81], ["Te", -1.71, 3.06, 2.58], ["Te", 1.8, -3.02, 2.58], ["Te", -3.51, 0.0, 2.59]]}}}, "notes": {"on all the methods": ["Charges from +1 to −1 were calculated, in a supercell of 54 atoms whose images lie 10.6 Å apart. There, at one mean-value k-point, away from Γ, VASP relaxed 19 defect structures with PBEsol, and then, with r²SCAN+rVV10, the best at each charge that the defect held. A relaxation stops, often at its first step in the second functional, once it is predicted to gain under 4 meV more in the first or 8 meV in the second (16 after its first step), and that gain is counted. One that runs out of steps may have up to 50 meV left. The size correction (after Kumagai and Oba) uses a static permittivity of 9 to 20 by axis. That correction takes the crystal as uniform, and served for the search's comparisons of sites, structures and spins in PBEsol and r²SCAN+rVV10, and for relaxation energies. For the formation energies and levels it was then replaced, in each functional and supercell, by a like correction for a Gaussian charge in a stack of dielectric slabs, one for each layer, with 0.5 Å of vacuum between them and the same overall permittivities. That includes a dipole across the nearest gap between layers, whose size was matched to the far atoms' potentials. None of the tests against measurements used the slabs. Of the structures in PBEsol, 8 began from random distortions, at charges of 0 and −1. Where PBEsol left other forms near the best there, the lowest few were relaxed in r²SCAN+rVV10 too. That stage found no clearly lower state that is counted.", "Each layer's mean position in its plane was held, since in a supercell one defect can make whole layers slide, as it couldn't in a large crystal.", "Only the nearest neighbours are listed, so longer bonds may be left out.", "Every value leaves out spin–orbit coupling, which in r²SCAN+rVV10 hardly changes the host's gap.", "The host was relaxed with its symmetry kept. On a coarser k-mesh that both codes took, VASP's gap with the supercell's PAW files differs from our DFT code's in HSE06 by −0.004 eV (−0.3%), and in DD-RSH-CAM by +0.008 eV (+0.7%).", "DD-RSH-CAM's share of exact exchange comes from the electronic permittivity in r²SCAN, and wasn't made self-consistent. Fitted to the screening in the random-phase approximation on r²SCAN's bands, its inverse range is 1.32 Å⁻¹.", "The search can still miss a lower structure. In 91 settled defects of a random sample, twelve further random starting structures at each charge that they held lowered the least energy at some Fermi level by over 0.1 eV in 11, in r²SCAN's first supercell. The median of those falls was 0.4 eV (17% of the gap), and the largest 1.9 eV. Counting unstable charges too, 27 of 424 states fell by over 0.1 eV. This record's values include no such further random structures.", "To scale any error here, 0.1 eV is 8.4% of this crystal's gap in HSE06. The tests and other runs of ours that the methods' notes cite mostly used earlier builds of the programs."], "on r²SCAN+rVV10": ["Aligned by the mean electrostatic potential, HSE06's valence-band top lies 0.25 eV below r²SCAN+rVV10's, and its conduction-band bottom 0.08 eV above r²SCAN+rVV10's, whose gap is 0.86 eV with the supercell's settings. Unless it is said below, a deep level stays put while those edges move, so its depth changes by that edge's shift.", "With r²SCAN+rVV10, VASP also relaxed the states that are stable or nearly so in a larger supercell, of 114 atoms whose images lie 15.4 Å apart, and corrected them likewise. That changed their energies by +0.02 eV at 0 and −0.07 eV at −1. In that cell they and the perfect crystal were last relaxed with four k-points in place of one, which by itself changed their energies by up to 0.01 eV, except that a state with a trapped or a widely spread carrier kept one, and takes that change from a state without it. The results include those changes, while the structures and the relaxation that follows a capture are the first cell's. Any other charge takes the change of the nearest one that was repeated. Counting from the valence-band top, the first cell alone gave (0/−1) at 0.42 eV.", "At a charge of 0 the hole has a wide orbital made of the band's own states, so that hole's energy is counted from the valence-band top, and moves with it from r²SCAN to HSE06.", "At a charge of −1, it has 3 Mo at 1.98 to 2.01 Å, where Te had 3 Mo at 2.72 Å, and lies 0.9 Å off the site. At a charge of 0, with one unpaired electron and 56% of the atoms' spin on two Mo, it has 3 Mo at 1.99 Å, where Te had 3 Mo at 2.72 Å, and lies 1.0 Å off the site.", "The following capture's numbers are only for information, and aren't settled, since a carrier has a wide orbital, which so small a cell confines. At a charge of 0 the defect can capture an electron from the conduction-band bottom, which frees 0.86 eV. The atoms then move, by 0.9 amu^½ Å in mass-weighted distance, and give 0.03 eV to phonons, so the emission peaks at 0.82 eV. They relax too little within the cell for the phonons' energy to be told from noise, but by a classical estimate the band is 0.10 eV wide at half its height at 300 K. As it came, that energy is 38 meV, for a Huang–Rhys factor of 0.9, which is only for information. The two states' parabolas cross 4.9 eV up, which is the classical barrier to capture without light. Any error in HSE06's gap passes into these energies.", "These further numbers aren't settled. At a charge of 0 the search for a trapped hole found one that is bound by 0.44 eV, but only 18% of it lies on its leading atom. The distortion that traps the hole costs 0.06 eV, so that its light would peak at 0.69 eV.", "N₂ is taken as no richer than at 1000 K and 1 bar, and all else is at 0 K.", "The chemical potentials rest on energies at 0 K in r²SCAN+rVV10, by our DFT code, of the elements, the host and any competing phases, each relaxed within its symmetry and searched for lower magnetic states in small cells. Those phases were picked from lists of known and predicted crystals by earlier calculations and learned potentials' estimates, so one may have been missed. Unmeasured cells that seem to be only the host with a little of the guest weren't counted.", "The potentials depend on a compound of which our lists have no measured structure. If it isn't really so stable, the defect would usually cost less."], "on HSE06": ["Our DFT code then relaxed the perfect cell and two of the defect's structures in HSE06, on the same lattice but without dispersion forces. The perfect cell's atoms moved by up to 0.02 Å, which gained 0.15 eV, and the defect's structures were given the same moves beforehand. The valence-band top and the gap of 1.21 eV are HSE06's by our DFT code for the crystal's own cell, whose atoms were relaxed likewise, but on a k-mesh and with its symmetry kept. That widened the gap by 0.02 eV.", "At each structure's end our DFT code searched for a lower electronic state, with the net spin free. The atoms were held in that search, so it can miss a state that is lower only once they have moved. For the states that count it found none more than 0.03 eV lower.", "With r²SCAN+rVV10, VASP also relaxed the states that are stable or nearly so in a larger supercell, of 114 atoms whose images lie 15.4 Å apart, and corrected them likewise. That changed their energies by +0.02 eV at 0 and −0.07 eV at −1. In that cell they and the perfect crystal were last relaxed with four k-points in place of one, which by itself changed their energies by up to 0.01 eV, except that a state with a trapped or a widely spread carrier kept one, and takes that change from a state without it. HSE06 wasn't run in that cell, and its energies at those charges are given the same changes. Any other charge takes the change of the nearest one that was repeated.", "As the Fermi level rises through the gap, the defect's charge goes from 0 to −1. (0/−1) lies 0.50 eV above the valence-band top and 0.71 eV below the conduction-band bottom. No positive state was found to be stable in the gap.", "Counting from the valence-band top, the study from r²SCAN+rVV10's energies, in HSE06's gap of 1.19 eV on r²SCAN's structure, has (0/−1) at 0.33 eV.", "At a charge of −1, it has 3 Mo at 1.97 to 2.00 Å, where Te had 3 Mo at 2.71 Å, and lies 0.9 Å off the site. At a charge of 0, with one unpaired electron and 46% of the atoms' spin on two Mo, it has 3 Mo at 1.98 Å, where Te had 3 Mo at 2.71 Å, and lies 0.9 Å off the site.", "The defect's own relaxation in HSE06 gained 0.01 eV at 0 and 0.01 eV at −1.", "The following capture's numbers are only for information, and aren't settled, since a carrier has a wide orbital, which so small a cell confines. At a charge of 0 the defect can capture an electron from the conduction-band bottom, which frees 0.71 eV. The atoms then move, by 1.0 amu^½ Å in mass-weighted distance, and give 0.04 eV to phonons, so the emission peaks at 0.67 eV. They relax too little within the cell for the phonons' energy to be told from noise, but by a classical estimate the band is 0.11 eV wide at half its height at 300 K. As it came, that energy is 33 meV, for a Huang–Rhys factor of 1.2, which is only for information. The two states' parabolas cross 2.9 eV up, which is the classical barrier to capture without light. Any error in HSE06's gap passes into these energies."], "on DD-RSH-CAM": ["Our DFT code then relaxed the perfect cell and two of the defect's structures in DD-RSH-CAM, on the same lattice but without dispersion forces. The perfect cell's atoms moved by up to 0.02 Å, which gained 0.10 eV, and the defect's structures were given the same moves beforehand. The valence-band top and the gap of 1.14 eV are DD-RSH-CAM's by our DFT code for the crystal's own cell, whose atoms were relaxed likewise, but on a k-mesh and with its symmetry kept. That widened the gap by 0.01 eV. DD-RSH-CAM's share of exact exchange falls from 100% at short range to 6% at long range, which is the inverse of the crystal's electronic permittivity, and is half way between at 0.4 Å. Where a band edge is made of d levels whose shell isn't full, DD-RSH-CAM's gap can be far too wide: by 1 to 3 eV in the monoxides from MnO to NiO (Liu et al., 2020, J. Phys.: Condens. Matter 32, 015502). In our tests it is 0.7 eV too wide in TiO₂, whose shell is empty, and in LiCoO₂, whose cobalt has no moment, it is 6.5 eV where HSE06 gives 4.2.", "At each structure's end our DFT code searched for a lower electronic state, with the net spin free. The atoms were held in that search, so it can miss a state that is lower only once they have moved. For the states that count it found none more than 0.03 eV lower.", "With r²SCAN+rVV10, VASP also relaxed the states that are stable or nearly so in a larger supercell, of 114 atoms whose images lie 15.4 Å apart, and corrected them likewise. That changed their energies by +0.02 eV at 0 and −0.07 eV at −1. In that cell they and the perfect crystal were last relaxed with four k-points in place of one, which by itself changed their energies by up to 0.01 eV, except that a state with a trapped or a widely spread carrier kept one, and takes that change from a state without it. DD-RSH-CAM wasn't run in that cell, and its energies at those charges are given the same changes. Any other charge takes the change of the nearest one that was repeated.", "As the Fermi level rises through the gap, the defect's charge goes from 0 to −1. (0/−1) lies 0.52 eV above the valence-band top and 0.62 eV below the conduction-band bottom. No positive state was found to be stable in the gap.", "Counting from the valence-band top, the study from r²SCAN+rVV10's energies, in HSE06's gap of 1.2 eV, has (0/−1) at 0.33 eV. That puts (0/−1) 0.86 eV below HSE06's conduction-band bottom.", "At a charge of −1, it has 3 Mo at 1.97 to 2.00 Å, where Te had 3 Mo at 2.71 Å, and lies 0.9 Å off the site. At a charge of 0, with one unpaired electron and 45% of the atoms' spin on two Mo, it has 3 Mo at 1.98 Å, where Te had 3 Mo at 2.71 Å, and lies 1.0 Å off the site.", "The defect's own relaxation in DD-RSH-CAM gained 0.01 eV at 0 and 0.01 eV at −1.", "The following capture's numbers are only for information, and aren't settled, since a carrier has a wide orbital, which so small a cell confines. At a charge of 0 the defect can capture an electron from the conduction-band bottom, which frees 0.62 eV. The atoms then move, by 1.0 amu^½ Å in mass-weighted distance, and give 0.04 eV to phonons, so the emission peaks at 0.58 eV. They relax too little within the cell for the phonons' energy to be told from noise, but by a classical estimate the band is 0.10 eV wide at half its height at 300 K. As it came, that energy is 28 meV, for a Huang–Rhys factor of 1.3, which is only for information. The two states' parabolas cross 2.3 eV up, which is the classical barrier to capture without light. Any error in DD-RSH-CAM's gap passes into these energies."]}, "run_times": ["HSE06 single point, with a search for lower states, in our DFT code, 2 runs (54 atoms): 311 to 1,091 s each on 8 vCPUs (AMD EPYC).", "HSE06 relaxation, with a search for lower states, in our DFT code, 3 runs (54 atoms): 503 to 3,300 s each on 8 vCPUs (AMD EPYC, Intel Xeon).", "HSE06 band edges of the host in our DFT code, 2 runs (6 atoms): 17 to 36 s each on 16 vCPUs (Intel Xeon).", "HSE06 relaxation of the host's own cell in our DFT code (6 atoms): 12 s on 8 vCPUs (AMD EPYC).", "DD-RSH-CAM single point, with a search for lower states, in our DFT code, 2 runs (54 atoms): 1,033 to 1,141 s each on 8 vCPUs (AMD EPYC, Intel Xeon).", "DD-RSH-CAM relaxation, with a search for lower states, in our DFT code, 3 runs (54 atoms): 2,169 to 8,462 s each on 8 vCPUs (AMD EPYC, Intel Xeon).", "DD-RSH-CAM band edges of the host in our DFT code, 2 runs (6 atoms): 22 to 31 s each on 16 vCPUs (Intel Xeon).", "DD-RSH-CAM relaxation of the host's own cell in our DFT code (6 atoms): 12 s on 8 vCPUs (AMD EPYC).", "HSE06 single point of a reference in our DFT code, 2 runs (2 to 3 atoms): 8 to 46 s each on 8 vCPUs (AMD EPYC).", "r²SCAN+rVV10 single point, with a search for lower states, in our DFT code, 3 runs (54 atoms): 258 to 574 s each on 8 vCPUs (Intel Xeon).", "r²SCAN+rVV10 single point of a reference in our DFT code, 2 runs (2 to 3 atoms): 3 to 7 s each on 8 vCPUs (AMD EPYC)."]}